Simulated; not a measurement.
{"formula": "CaRhAl", "space_group": "Pnma", "property": "electric field gradients and quadrupole couplings", "method": {"name": "r²SCAN", "program": "dft", "known_error": "In our tests on 74 crystals, 83 quadrupole couplings of various elements lay typically 10% from the measured ones, and within 25% four times in five, though small ones can be far off."}, "notes": ["The gradients are for atoms at rest. Vzz is the tensor's principal value of largest size. A coupling is the size of eQVzz/h, for the isotope's tabulated quadrupole moment Q (Stone, IAEA, INDC(NDS)-0833, 2021)."], "caution": "Some of these results are doubtful; see the notes after them.", "structure": {"cell": {"a": 7.126, "b": 4.179, "c": 7.793}, "sites": [["Ca", "4c", 0.0213, 0.25, 0.1757], ["Rh", "4c", 0.2923, 0.25, 0.8813], ["Al", "4c", 0.1427, 0.25, 0.5633]], "relaxed_in": "r²SCAN", "starting_structure": "a calculated one from the Alexandria database"}, "values": {"sites": {"Ca": {"Vzz_1e21_V_per_m2": 1.67, "asymmetry": 0.5, "isotope": "43Ca", "quadrupole_coupling_size_MHz": 1.65, "highest_NQR_line_MHz": 0.344}, "Rh": {"Vzz_1e21_V_per_m2": -4.05, "asymmetry": 0.54}, "Al": {"Vzz_1e21_V_per_m2": -0.61, "asymmetry": 0.27, "Vzz_axis": "at 58° to its shortest bond (to Rh)", "isotope": "27Al", "quadrupole_coupling_size_MHz": 2.17, "highest_NQR_line_MHz": 0.642}}}, "ground_state": {"method": "r²SCAN", "program": "dft", "energy_above_hull_meV_per_atom": 75, "magnetic_order": "none"}, "notes_on_the_results": {"notes": ["By Löwdin's projections, Al's p orbital along the axis of Vzz holds 0.75 electrons, and the two across it 0.70 each on average. These counts move charge from anions to cations, so they compare only between sites with like neighbours, and to about 0.03 electron. In our tests an imbalance of under 0.2 electron followed the gradient poorly.", "At Ca and Rh, a coarser mesh of k-points may change the gradient by up to a quarter, or by 0.04 × 10²¹ V/m² where it is small."]}, "run_times": {"this_property": ["r²SCAN single point with electric field gradients, 2 runs (12 atoms): 10 s (400 k-points) and 13 s (792 k-points) on 16 vCPUs (AMD EPYC).", "r²SCAN single point (12 atoms, 400 k-points): 11 s on 16 vCPUs (AMD EPYC).", "Together these used 9.1 vCPU-minutes."]}}